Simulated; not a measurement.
{"material": "amorphous Hf₇₃Zr₂₂Ta₅ oxide", "family": "optical oxide films and glasses", "design": {"base": "Hf", "second": "Zr", "second_percent": 22, "third": "Ta", "third_percent": 5, "fourth": null, "fourth_percent": 0}, "nominal_atomic_percent": {"Hf": 24.13, "O": 66.94, "Ta": 1.65, "Zr": 7.27}, "method": "One cell of this glass, which learned potentials quenched from the melt and DFT then relaxed. One cell's values scatter about the glass's. Springs kept the hot anions from pairing. So fast a quench leaves more disorder than a real glass has, and the composition may really crystallise or unmix. VASP then calculated the cells in r²SCAN+rVV10 at one k-point, without spin. A cell counts as relaxed if no force is over 0.15 eV/Å. A learned potential proposes how the ions follow a strain or a field, and directions in which it slides are pinned. That can leave one cell's modulus a fifth too high. The moduli are Voigt's averages, an upper bound. Neighbours are counted within 1.32 times the cation's usual distance to its three nearest anions, and their means are over the cations. The mean bond length averages each kind of bond's median. The formation energy is from the elements' crystals and molecules, whose runs had their own cutoff and k-meshes, with no correction. The electrons' responses are plain r²SCAN's. The spectrum is of independent electrons on a finer mesh, with the empty bands raised by HSE06's shift. Tauc's line is fitted where α is 30,000 to 200,000 per cm, and no gap is given where it ends well below the cells' lowest transitions. The index is at 633 nm, from ε∞ in a finite field, with that spectrum's dispersion.", "check_against_measurements": {"summary": "Against measurements on dense films and bulk glasses of oxides and oxynitrides, this method's mean error, and its root-mean-square error in a change, were: density 1% low and 5% (45 cases); Young's modulus 18% low and 21% (29 cases); index 1% high and 3% (34 cases); dielectric constant κ 3% low and 37% (76 cases); Tauc gap 13% low and 23% (31 cases, and 1 with no value). Over amorphous materials of all sorts, they were 1% high and 2% for 50 bond lengths, and 1% high and 13% for 53 coordination numbers. No formation energy or thermal conductivity was compared.", "properties": {"density": {"bar": "met", "least_change_taken_as_resolved": "12%"}, "Young's modulus": {"bar": "missed, with an error in a change of 21% (23% among films), against a bar of 11% and 64% for predicting no change", "least_change_taken_as_resolved": "26%"}, "refractive index": {"bar": "missed, with an error in a change of 4.1% among films, against a bar of 3.5% and 19% for predicting no change", "least_change_taken_as_resolved": "7%"}, "dielectric constant κ": {"bar": "missed, with an error in a change of 37% (45% among films), against a bar of 15% and 90% for predicting no change", "least_change_taken_as_resolved": "57%"}, "Tauc gap": {"bar": "missed, with an error in a change of 23%, against a bar of 9% and 39% for predicting no change", "least_change_taken_as_resolved": "26%"}, "mean bond length": {"bar": "missed, with an error in a change of 2.7% among films, against a bar of 2% and 22% for predicting no change", "least_change_taken_as_resolved": "4%"}, "mean coordination number": {"bar": "missed, with an error in a change of 13% (15% among films), against a bar of 10% and 69% for predicting no change", "least_change_taken_as_resolved": "17%"}}}, "atoms_in_the_cell": {"Hf": 24, "O": 67, "Ta": 2, "Zr": 7}, "density_g_per_cm3": 8.583, "youngs_modulus_gpa": 133.29, "mean_coordination": 6.394, "mean_bond_length_angstrom": 2.101, "formation_energy_ev_per_atom": -3.669, "static_dielectric_constant": 21.149, "refractive_index": 2.124, "tauc_gap_ev": 5.284, "bulk_modulus_gpa": 148.786, "shear_modulus_gpa": 49.341, "electronic_dielectric_constant": 4.371, "hse06_gap_between_levels_at_gamma_ev": 5.133, "failures": [], "structure_from_the_learned_potential": {"cubic_cell_side_angstrom": 10.731, "positions_angstrom": {"Hf": [[8.904, 2.695, 0.099], [6.542, 9.604, 4.611], [3.386, 0.435, 0.929], [5.105, 2.064, 4.869], [5.545, 3.058, 1.275], [10.464, 10.537, 1.128], [9.448, 3.617, 6.307], [4.427, 8.372, 10.229], [3.815, 5.912, 8.191], [6.658, 5.459, 6.335], [1.969, 3.019, 5.834], [3.24, 8.569, 6.078], [1.084, 8.338, 9.026], [7.57, 4.186, 3.51], [6.991, 0.081, 0.781], [9.228, 8.559, 6.401], [6.373, 2.994, 8.229], [0.997, 7.644, 3.529], [4.055, 5.575, 4.454], [2.099, 0.531, 3.823], [9.109, 0.75, 5.144], [10.548, 2.725, 3.155], [0.935, 6.053, 6.362], [6.875, 8.563, 8.36]], "O": [[4.895, 1.646, 8.069], [6.815, 0.799, 4.885], [1.414, 6.436, 1.908], [6.175, 3.822, 10.217], [5.919, 7.695, 0.815], [2.559, 7.514, 10.064], [4.661, 6.5, 6.182], [7.697, 1.91, 9.269], [3.753, 3.658, 4.749], [8.01, 4.379, 7.715], [8.737, 9.346, 8.454], [4.915, 7.83, 8.333], [5.992, 2.885, 3.301], [7.114, 9.219, 6.473], [10.561, 6.847, 10.088], [0.1, 2.106, 5.907], [6.681, 4.815, 1.808], [10.664, 7.572, 5.268], [6.077, 5.389, 4.371], [3.186, 1.268, 5.572], [6.141, 10.051, 2.497], [2.358, 6.721, 4.828], [8.935, 0.443, 10.557], [2.044, 9.701, 7.52], [6.255, 9.683, 9.917], [8.69, 9.459, 4.483], [7.958, 6.958, 6.998], [3.85, 0.939, 2.97], [2.532, 4.752, 6.791], [10.396, 1.918, 1.306], [2.71, 4.698, 9.413], [7.489, 6.919, 9.382], [8.828, 2.668, 4.31], [4.715, 8.676, 4.524], [0.413, 4.475, 5.116], [4.007, 6.418, 2.592], [8.38, 4.978, 5.213], [8.874, 4.745, 10.368], [4.444, 10.068, 6.744], [3.744, 9.148, 1.304], [9.991, 10.414, 6.626], [0.469, 9.864, 10.117], [5.222, 1.203, 0.553], [1.681, 2.549, 3.738], [1.643, 0.101, 1.897], [4.592, 6.141, 10.284], [10.58, 4.774, 7.641], [2.431, 1.801, 10.584], [10.33, 2.277, 9.248], [7.505, 2.019, 1.363], [5.493, 4.877, 7.963], [8.393, 6.927, 1.175], [2.171, 2.048, 7.796], [7.031, 7.807, 3.485], [10.493, 0.709, 3.627], [9.324, 4.155, 2.22], [8.494, 1.801, 6.891], [3.781, 3.933, 1.392], [6.158, 3.258, 6.107], [8.539, 9.721, 1.65], [0.928, 4.355, 0.456], [10.652, 8.892, 2.386], [9.923, 6.629, 3.102], [10.493, 7.416, 7.677], [2.322, 7.229, 7.43], [3.579, 10.283, 9.619], [2.051, 9.307, 4.528]], "Ta": [[8.708, 8.072, 2.615], [3.406, 0.451, 7.895]], "Zr": [[10.267, 5.758, 1.125], [2.825, 5.474, 0.679], [1.485, 3.061, 9.547], [6.638, 5.844, 0.11], [9.215, 5.998, 8.691], [9.263, 0.654, 8.468], [5.031, 8.181, 2.524]]}}, "structure_relaxed_by_dft": {"cubic_cell_side_angstrom": 10.714, "positions_angstrom": {"Hf": [[8.891, 2.697, 0.111], [6.531, 9.587, 4.615], [3.378, 0.436, 0.917], [5.093, 2.053, 4.881], [5.534, 3.05, 1.28], [10.452, 10.524, 1.13], [9.414, 3.615, 6.296], [4.419, 8.37, 10.201], [3.804, 5.893, 8.181], [6.628, 5.459, 6.315], [1.957, 3.01, 5.833], [3.278, 8.516, 6.072], [1.059, 8.296, 9.029], [7.548, 4.166, 3.511], [6.983, 0.088, 0.784], [9.223, 8.547, 6.388], [6.378, 2.988, 8.205], [1.013, 7.643, 3.527], [4.042, 5.556, 4.415], [2.095, 0.519, 3.819], [9.097, 0.752, 5.144], [10.539, 2.731, 3.168], [0.93, 6.043, 6.353], [6.87, 8.553, 8.339]], "O": [[4.908, 1.647, 7.965], [6.794, 0.805, 4.886], [1.401, 6.436, 1.902], [6.153, 3.803, 10.191], [5.907, 7.668, 0.802], [2.549, 7.517, 10.071], [4.626, 6.479, 6.163], [7.683, 1.902, 9.273], [3.743, 3.649, 4.766], [7.99, 4.382, 7.704], [8.739, 9.306, 8.465], [4.896, 7.83, 8.294], [5.966, 2.877, 3.306], [7.136, 9.25, 6.477], [10.558, 6.836, 10.067], [0.087, 2.097, 5.896], [6.679, 4.8, 1.802], [10.657, 7.563, 5.259], [6.051, 5.389, 4.35], [3.156, 1.25, 5.582], [6.137, 10.035, 2.506], [2.345, 6.682, 4.826], [8.917, 0.44, 10.549], [2.069, 9.68, 7.484], [6.246, 9.659, 9.912], [8.678, 9.439, 4.479], [7.927, 6.966, 6.974], [3.847, 0.939, 2.973], [2.51, 4.736, 6.799], [10.374, 1.906, 1.322], [2.686, 4.712, 9.41], [7.464, 6.898, 9.352], [8.809, 2.662, 4.306], [4.727, 8.605, 4.519], [0.401, 4.459, 5.102], [3.967, 6.42, 2.565], [8.358, 4.981, 5.204], [8.85, 4.745, 10.353], [4.464, 10.05, 6.682], [3.761, 9.146, 1.292], [9.973, 10.4, 6.629], [0.473, 9.861, 10.085], [5.218, 1.196, 0.563], [1.689, 2.541, 3.74], [1.643, 0.093, 1.891], [4.582, 6.134, 10.247], [10.552, 4.758, 7.627], [2.43, 1.817, 10.57], [10.306, 2.279, 9.245], [7.494, 2.021, 1.377], [5.478, 4.859, 7.938], [8.39, 6.929, 1.153], [2.169, 2.047, 7.784], [7.02, 7.794, 3.477], [10.494, 0.71, 3.638], [9.306, 4.149, 2.222], [8.467, 1.804, 6.888], [3.771, 3.932, 1.413], [6.186, 3.279, 6.068], [8.536, 9.739, 1.68], [0.916, 4.339, 0.475], [10.645, 8.875, 2.371], [9.91, 6.629, 3.105], [10.464, 7.391, 7.656], [2.301, 7.211, 7.439], [3.591, 10.286, 9.586], [2.085, 9.271, 4.506]], "Ta": [[8.699, 8.065, 2.609], [3.393, 0.447, 7.836]], "Zr": [[10.246, 5.75, 1.136], [2.822, 5.482, 0.694], [1.475, 3.072, 9.532], [6.626, 5.821, 0.099], [9.189, 5.983, 8.671], [9.246, 0.646, 8.475], [5.041, 8.165, 2.513]]}}, "run_times": ["melt and quench on the learned potential PET-MAD-S 1.6 (with VASP's single points, to correct its pressure), 6 runs (99 to 100 atoms): 7,306 to 8,116 s each on 4 vCPUs (AMD EPYC).", "r²SCAN+rVV10 relaxation in VASP, 6 runs (99 to 100 atoms): 319 to 605 s each on 16 vCPUs (AMD EPYC, Intel Xeon).", "r²SCAN response to a field in VASP, 4 runs (99 to 100 atoms): 978 to 2,168 s each on 16 vCPUs (AMD EPYC, Intel Xeon).", "r²SCAN+rVV10 force constants in VASP, 4 runs (99 to 100 atoms): 461 to 922 s each on 16 vCPUs (AMD EPYC, Intel Xeon).", "r²SCAN+rVV10 elastic constants in VASP, 6 runs (99 to 100 atoms): 828 to 1,712 s each on 16 vCPUs (AMD EPYC, Intel Xeon).", "HSE06 levels in VASP, 4 runs (99 to 100 atoms): 268 to 457 s each on 16 vCPUs (AMD EPYC, Intel Xeon).", "r²SCAN optical spectrum in VASP, 4 runs (99 to 100 atoms): 817 to 1,186 s each on 16 vCPUs (AMD EPYC)."]}